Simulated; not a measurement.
{"formula": "C10H12N2O5", "space_group": "P2_1", "property": "relaxed structure and formation energy", "method": {"name": "r²SCAN+rVV10", "program": "dft", "known_error": "On molecular and organic crystals with hydrogen in our tests, none with a Hubbard U, it put 14 formation energies 0.1 eV per atom below their measured enthalpies, and made volumes 5% too small, on average. Its competing phases and elements may have used any of our builds. Put on one zero, their energies agreed within 0.13 meV per atom in nine of ten, but about one magnetic run in fifty ended in another state."}, "notes": ["The hull is built from a list of measured and predicted phases of these elements, in the same method. Most of those were relaxed by a learned potential and then loosely by DFT, which in a few left the potential's cell as it was.", "The formation energy leaves out zero-point energy, which matters with so much hydrogen.", "The cohesive energy is relative to free atoms, and not to free molecules.", "An organic compound can lie far above the hull and still keep, since its bonds change only over high barriers.", "The groups are judged by their atoms' distances, and leave out bonds to metals.", "A label such as C1 counts that element's sites, in the structure's order.", "The formation energy is relative to graphite, H₂ molecules, O₂ molecules and N₂ molecules.", "Our list of phases has no other structure of this formula, so none was compared.", "In a crystal of molecules, the gap in r²SCAN+rVV10 was typically 35 to 45% narrower than by G₀W₀ in our tests."], "values": {"formation_energy_eV_per_atom": -0.372, "energy_above_hull_meV_per_atom": 240, "cohesive_energy_eV_per_atom": 4.82, "band_gap_eV": 4.11, "gap_is_direct": false, "least_direct_gap_eV": 4.17, "density_g_per_cm3": 1.62, "volume_Å3_per_atom": 8.48, "magnetic_order": "none", "covalent_groups_of_non_metals_per_formula_unit": {"C10H12N2O5": 1}, "dimensions_of_bonding": 0, "is_polar": true, "nearest_neighbours_Å": {"H–O": 0.98, "C–H": 1.08, "C–O": 1.24, "C–N": 1.29}, "neighbours": {"C1": "2 N at 1.29 and 1.35 Å and 1 O at 1.33 Å", "C2": "1 H at 1.08 Å and 2 C at 1.35 and 1.45 Å (C–C–C 121°)", "C3": "1 O at 1.24 Å, 1 N at 1.39 Å and 1 C at 1.45 Å", "C4": "3 H at 1.09 Å and 1 C at 1.50 Å", "C5": "1 H at 1.09 Å, 1 C at 1.35 Å and 1 N at 1.36 Å (C–C–N 118°)", "C6": "1 O at 1.48 Å and 3 C (1 at 1.50, 1 at 1.54 and 1 at 1.55 Å)", "C7 and C10": "1 H at 1.09 Å, 1 O at 1.41 to 1.45 Å and 2 C at 1.52 to 1.54 Å", "C8": "1 H at 1.09 Å, 1 O at 1.40 Å, 1 N at 1.46 Å and 1 C at 1.55 Å", "C9": "2 H at 1.09 and 1.10 Å (108° apart), 1 O at 1.41 Å and 1 C at 1.52 Å (O–C–C 112°)", "H1, H2, H3, H4, H5, H6, H7, H8, H9 and H11": "1 C at 1.08 to 1.10 Å", "H10": "1 O at 0.98 Å, facing 1 O at 1.83 Å (O–H···O 145°)", "H12": "1 O at 0.98 Å, facing 1 O at 1.73 Å (O–H···O 157°)", "O1 and O5": "2 C at 1.33 to 1.48 Å (109° apart)", "O2": "1 C at 1.24 Å", "O3 and O4": "1 H at 0.98 Å and 1 C at 1.41 Å", "N1": "2 C at 1.29 and 1.39 Å (117° apart)", "N2": "3 C (1 at 1.35, 1 at 1.36 and 1 at 1.46 Å)"}, "lowest_mixture_of_other_formulas": [{"formula": "(NH4)2CO3·H2O", "space_group": "Pnma", "share_of_atoms": 0.586, "formation_energy_eV_per_atom": -0.855, "structure_is_from": "OQMD"}, {"formula": "C", "share_of_atoms": 0.31}, {"formula": "H2O", "space_group": "R-3", "share_of_atoms": 0.103, "formation_energy_eV_per_atom": -1.067, "structure_is_from": "the Materials Project"}], "energy_above_that_mixture_meV_per_atom": 240}, "structure": {"cell": {"a": 8.416, "b": 7.417, "c": 8.69, "beta": 115}, "sites": [["C", "2a", 0.0499, 0, 0.2478], ["C", "2a", 0.0727, 0.2459, 0.4801], ["C", "2a", 0.089, 0.7195, 0.6702], ["C", "2a", 0.1948, 0.5908, 0.2627], ["C", "2a", 0.2148, 0.1433, 0.5075], ["C", "2a", 0.2322, 0.7812, 0.2281], ["C", "2a", 0.3303, 0.8076, 0.1149], ["C", "2a", 0.3386, 0.897, 0.3869], ["C", "2a", 0.3323, 0.1501, 0.0854], ["C", "2a", 0.4303, 0.9832, 0.1797], ["H", "2a", 0.0794, 0.3478, 0.5713], ["H", "2a", 0.122, 0.5926, 0.3412], ["H", "2a", 0.1171, 0.5211, 0.1438], ["H", "2a", 0.2051, 0.1648, 0.0899], ["H", "2a", 0.2366, 0.8166, -0.0179], ["H", "2a", 0.3162, 0.5167, 0.3306], ["H", "2a", 0.3389, 0.1518, 0.619], ["H", "2a", 0.3084, 0.134, 0.9519], ["H", "2a", 0.3967, 0.8242, 0.5073], ["H", "2a", 0.3982, 0.5518, 0.1094], ["H", "2a", 0.443, 0.4773, 0.8275], ["H", "2a", 0.4473, 0.7905, 0.8155], ["O", "2a", 0.0618, 0.8739, 0.1446], ["O", "2a", 0.2229, 0.809, 0.6967], ["O", "2a", 0.4276, 0.3095, 0.1554], ["O", "2a", 0.454, 0.6703, 0.1403], ["O", "2a", 0.4707, 0.9866, 0.3596], ["N", "2a", 0.0932, 0.5893, 0.7869], ["N", "2a", 0.2025, 0.0188, 0.3878]], "relaxed_in": "r²SCAN+rVV10", "before_relaxation": {"source": "a measured one from the Crystallography Open Database", "space_group": "P2_1", "cell": {"a": 8.613, "b": 7.48, "c": 8.811, "beta": 115.07}, "sites": [["C", "2a", 0.052, 0, 0.2478], ["C", "2a", 0.0708, 0.2406, 0.4775], ["C", "2a", 0.087, 0.7143, 0.6726], ["C", "2a", 0.1934, 0.5928, 0.2636], ["C", "2a", 0.2097, 0.1406, 0.5059], ["C", "2a", 0.2314, 0.782, 0.2297], ["C", "2a", 0.3304, 0.8064, 0.1209], ["C", "2a", 0.3335, 0.8964, 0.3872], ["C", "2a", 0.338, 0.1461, 0.089], ["C", "2a", 0.4294, 0.9805, 0.185], ["H", "2a", 0.074, 0.3292, 0.5541], ["H", "2a", 0.128, 0.5981, 0.3294], ["H", "2a", 0.1295, 0.5362, 0.1573], ["H", "2a", 0.225, 0.1561, 0.0967], ["H", "2a", 0.2498, 0.8128, 0.0013], ["H", "2a", 0.2981, 0.5316, 0.3236], ["H", "2a", 0.3161, 0.1531, 0.6015], ["H", "2a", 0.32, 0.1297, 0.9698], ["H", "2a", 0.3833, 0.8277, 0.4922], ["H", "2a", 0.403, 0.5678, 0.1242], ["H", "2a", 0.4549, 0.4736, 0.8178], ["H", "2a", 0.4633, 0.7861, 0.8191], ["O", "2a", 0.0655, 0.8755, 0.1444], ["O", "2a", 0.2188, 0.8011, 0.6989], ["O", "2a", 0.432, 0.3046, 0.158], ["O", "2a", 0.4525, 0.6686, 0.1505], ["O", "2a", 0.464, 0.9873, 0.3622], ["N", "2a", 0.0891, 0.5868, 0.789], ["N", "2a", 0.2001, 0.0162, 0.3874]]}}, "measured": ["Measured at 150 K: a = 8.613 Å, b = 7.480 Å, c = 8.811 Å and β = 115.07° (Jenkinson et al., Acta Crystallographica, Section E, 2007; COD 2213142). The relaxed volume is 4.4% smaller. In the measured cell, the relaxed fractional coordinates put every atom but H within 0.10 Å of its measured place, and every H within 0.20 Å. A measured place of H is often rough, above all where it was found with X-rays, which hardly see H and put it too near the atom that it is bonded to."], "notes_on_the_results": {"notes": ["DFT reaches this structure both by itself and after a learned potential has taken the relaxation's first steps. No distortion of lower symmetry was looked for, except any that an order of spins or orbitals brings, so the crystal may be unstable against one.", "The strongest bonds, judged by their lengths, form separate C₁₀H₁₂O₅N₂ groups, and the shortest contact between those is H–O at 1.73 Å. Between atoms other than H it is O–O at 2.67 Å.", "No moments survive from a start with parallel spins.", "The band gap is indirect, from a point near k = (0.43, 0, −0.13) to Γ. The least direct gap lies at a point near k = (0.18, 0, 0.08). Here k is in the reciprocal axes of the conventional cell."]}, "run_times": {"relaxation_and_ground_state": ["The learned potential PET-MAD, first guess at the structure, which DFT may not use (58 atoms): 43 s on 4 vCPUs (AMD EPYC).", "r²SCAN+rVV10 single point, 2 runs (58 atoms, 3×3×3 k-mesh, spin-polarised): 9 to 10 s each on 16 vCPUs (AMD EPYC).", "r²SCAN+rVV10 relaxation, 3 runs (58 atoms): from 12 s (16 k-points, 11 steps) to 25 s (100 k-points, 2 steps) on 16 vCPUs, summing to 60 s.", "r²SCAN+rVV10 single point with band energies, 3 runs (58 atoms, 3×3×3 k-mesh): from 17 s (bands at 74 k-points) to 45 s (bands at 52 k-points) on 16 vCPUs, summing to 81 s.", "Together these used 46 vCPU-minutes."]}}